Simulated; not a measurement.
{"formula": "Sr2CdAs2", "space_group": "Cmc2_1", "property": "refractive index and optical absorption", "method": {"name": "r²SCAN+rVV10 by independent particles, moved to HSE06's gap, without excitons, local fields, phonons or spin–orbit coupling", "program": "dft", "known_error": "In our tests on 54 crystals with direct gaps over 1.2 eV, it missed the refractive index measured below the gap by 3% on average, while Abbe numbers were about a quarter too high, and absorption near the edge was often only half the measured."}, "notes": ["The onsets share the error of HSE06's gap. In our tests on 150 semiconductors to which it gave 1 to 4 eV, HSE06 missed the measured gap by 0.3 eV on average, and was up to about 1 eV too narrow in ionic ones."], "caution": "Some of these results are doubtful; see the notes after them.", "structure": {"cell": {"a": 4.446, "b": 16.887, "c": 7.595}, "sites": [["Sr", "4a", 0, 0.0344, 0], ["Sr", "4a", 0, 0.203, 0.3416], ["Cd", "4a", 0, 0.4044, 0.1565], ["As", "4a", 0, 0.1752, 0.7485], ["As", "4a", 0, 0.437, 0.7938]], "relaxed_in": "r²SCAN+rVV10", "starting_structure": "a measured one from the Crystallography Open Database"}, "values": {"refractive_index_at_long_wavelengths": 2.97, "electronic_permittivity": 8.84, "refractive_index_at_589_nm": 3.56, "refractive_index_at_589_nm_by_polarisation": {"along a": 3.59, "along b": 3.63, "along c": 3.47}, "birefringence_at_long_wavelengths": 0.056, "birefringence_at_589_nm": 0.161, "abbe_number": null, "onset_of_direct_absorption_at_1_per_μm_eV": 1.42, "onset_above_band_gap_eV": 0.17, "onset_of_direct_absorption_at_10_per_μm_eV": 2.3, "direct_absorption_at_589_nm_per_μm": 5.3, "efficiency_of_an_ideal_solar_cell_0.5_μm_thick_by_direct_absorption_percent": 27.9}, "ground_state": {"method": "r²SCAN+rVV10", "program": "dft", "energy_above_hull_meV_per_atom": 0, "magnetic_order": "none"}, "notes_on_the_results": {"notes": ["Every transition is moved up by 0.27 eV, which makes the least direct gap 1.25 eV, as in HSE06. That is also its band gap.", "The transition across r²SCAN+rVV10's least direct gap, at Γ, is allowed: its Kane energy 2|p|²/m is 1.27 eV, as a mean over polarisations (3.8 along a, 0.00 along b and 0.00 along c). Another strong transition lies only 0.15 eV higher, and isn't counted.", "The polarisations' onsets lie close together: their spread, from where one reaches 1 per μm to where all do, is 0.05 eV.", "Up to 8 eV, the mean ε₂, smoothed, has a peak of 14 at 4.0 eV.", "Light of 589 nm lies above the direct gap, so the index there is the real part of a complex one, which we haven't tested and which can change fast with the wavelength. The mean index rises by 0.3341 from 656 to 486 nm, for an Abbe number of 7.7, which doesn't count, since the crystal absorbs at or near those wavelengths.", "Sunlight (AM1.5G) offers 37.5 mA/cm² above the band gap of 1.25 eV, of which a film 500 nm thick on a mirror, with no reflection at its front, absorbs 31.8. With only the radiative loss of a perfect absorber with that gap, a film's efficiency would be 27.9%.", "Spin–orbit coupling, which is left out, narrows the band gap by 0.05 eV, and may move the onsets by as much.", "The remaining notes are on the crystal's structure and ground state.", "At its size, the gap in r²SCAN+rVV10 is typically 20 to 40% too narrow, by our tests, and can be under half the real one."]}, "run_times": {"this_property": ["HSE06 single point (10 atoms, 48 k-points): 22 s on 16 vCPUs (AMD EPYC).", "r²SCAN+rVV10 single point with independent-particle optics, 2 runs (10 atoms, 144 k-points): 1.8 min (1 k-point for the optics, 37 empty bands) and 12 min (71 empty bands) on 4 vCPUs.", "Together these used 60 vCPU-minutes."]}}